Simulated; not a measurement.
{"formula": "SrCN2", "space_group": "R-3m", "property": "doping limits", "method": {"name": "r²SCAN supercells of the charged native defects, at one k-point, corrected for their size, and set against HSE06's band edges", "program": "VASP 6.6.1, with our DFT code for the band edges and the permittivity, and pydefect 0.10.1 for the correction", "known_error": "Where two crystals' limits differed by 0.75 eV or more, the one with the lower value had reached the higher measured carrier density in 26 of 26 p-type pairs, mostly against three oxides, and 36 of 47 n-type ones, and in wide gaps the limits can be too hopeful by 0.7 eV or more."}, "notes": ["The limits are from vacancies of Sr, C and N; the vacancy of a whole CN₂ ion; interstitial Sr, C and N; the antisites N on Sr, N on C, Sr on N and C on N. Net charges are in brackets, with any spin. With its electrons paired, each is taken at its usual charges, or, if it has none, at growing charges of both signs, up to one that is too great for it, and beyond 4 only as far as its ions' full charges lead. Unpaired electrons are tried where one of those states has a level for them. A listed state needn't be the defect's stable one anywhere in the gap, and at a high charge may include carriers that the host traps beside it. No molecular ion was calculated as an interstitial. The supercell has 48 atoms, and its images lie 9.7 Å apart. There, at one mean-value k-point, away from Γ, VASP relaxed 68 defect structures with PBEsol, and then, with r²SCAN, each defect's best at each charge that it held. A relaxation stops, often at its first step in the second functional, once it is predicted to gain under 4 meV more in the first or 8 meV in the second, and that gain is counted. One that runs out of steps may have up to 50 meV left. The size correction (after Kumagai and Oba) uses a static permittivity of 6.2 to 9.5 by axis.", "A limit is the Fermi level at which the first of these native defects costs nothing, and says nothing of whether a dopant dissolves or is shallow.", "The remaining notes are on the crystal's structure and ground state.", "The gap in r²SCAN is typically 20 to 30% too narrow, by our tests."], "caution": "Some of these results are doubtful; see the notes after them.", "values": {"host_band_gap_eV": 4.38, "p_type_limit_above_valence_band_eV": 1.2, "n_type_limit_below_conduction_band_eV": -0.59, "growth_for_these_limits": "the best for each doping"}, "structure": {"cell": {"a": 3.973, "c": 15.095}, "sites": [["Sr", "3a", 0, 0, 0], ["C", "3b", 0, 0, 0.5], ["N", "6c", 0, 0, 0.4185]], "relaxed_in": "r²SCAN", "starting_structure": "a measured one from the Crystallography Open Database"}, "ground_state": {"method": "r²SCAN", "program": "our DFT code", "energy_above_hull_meV_per_atom": 0, "magnetic_order": "none"}, "notes_on_the_results": {"notes": ["Aligned by the mean electrostatic potential, HSE06's valence-band top lies 0.50 eV below r²SCAN's, and its conduction-band bottom 0.33 eV above r²SCAN's, whose gap is 3.55 eV with the supercell's settings. The chemical potentials are bounded by the crystal's competing phases, calculated in our DFT code with r²SCAN at 0 K, and by N₂ at 1000 K and 1 bar, with free energies from CODATA and the NIST-JANAF tables. Any lower form of its own formula is ignored.", "p-type limit: 1.20 eV, counted from the valence-band top into the gap. With the Fermi level there, the N vacancy (+) costs nothing. This is in the growth that favours p-type doping most, with chemical potentials, counted from the elements at 0 K, of −1.87 eV for Sr, 0.00 eV for C and −1.03 eV for N, in equilibrium with elemental C and N₂ gas at 1000 K and 1 bar.", "In that growth, with the Fermi level at the valence-band top, the formation energies, in the order in which the donors would pin it, are −1.20 eV for the N vacancy (+), −2.34 eV for the CN₂ vacancy (2+), −1.45 eV for interstitial Sr (2+), −1.85 eV for Sr on N (3+), −0.36 eV for the CN₂ vacancy (+, spin 1/2), −0.02 eV for Sr on N (2+, spin 1/2), 2.49 eV for interstitial C (4+), 0.70 eV for interstitial Sr (+, spin 1/2), 1.05 eV for N on C (+), 3.80 eV for interstitial C (3+, spin 1/2), 4.48 eV for interstitial N (3+), 3.85 eV for interstitial N (2+, spin 1/2), 2.83 eV for Sr on N (+), 9.65 eV for N on Sr (3+), 3.75 eV for interstitial N (+, spin 1), 8.93 eV for N on Sr (2+, spin 1/2) and 8.17 eV for N on Sr (+). Where a defect costs more at a greater charge, by these energies it never takes that charge with the Fermi level in the gap. Around the N vacancy (+), its nearest C (at first 1.23 Å away) moves about 0.4 Å inwards.", "n-type limit: −0.59 eV, counted from the conduction-band bottom into the gap, and so inside the band. Only with the Fermi level there would the Sr vacancy (2−) and C on N (−) cost nothing. In a gap this wide, the error in that edge leaves it open whether n-type doping is hindered. This is in the growth that favours n-type doping most, with chemical potentials, counted from the elements at 0 K, of −0.27 eV for Sr, −0.64 eV for C and −1.51 eV for N, in equilibrium with solid Sr₂N from the Materials Project.", "In that growth, with the Fermi level at the conduction-band bottom, the formation energies, in the order in which the acceptors would pin it, are 1.18 eV for the Sr vacancy (2−), 0.59 eV for C on N (−), 2.94 eV for interstitial N (3−), 3.62 eV for the N vacancy (3−), 2.44 eV for the N vacancy (2−, spin 1/2), 5.03 eV for the C vacancy (4−), 2.76 eV for interstitial N (2−, spin 1/2), 4.22 eV for the C vacancy (3−, spin 1/2), 4.95 eV for Sr on N (3−), 5.21 eV for N on Sr (3−), 1.77 eV for the N vacancy (−, spin 1), 7.55 eV for N on Sr (4−, spin 1/2), 3.88 eV for Sr on N (2−, spin 1/2), 9.75 eV for N on Sr (5−), 2.84 eV for interstitial N (−), 6.25 eV for N on Sr (2−, spin 1/2), 3.76 eV for Sr on N (−, spin 1) and 4.38 eV for the Sr vacancy (−, spin 1/2). Where a defect costs more at a greater charge, by these energies it never takes that charge with the Fermi level in the gap. For N on Sr (−) and a lower form of N on Sr (5−) there is only a rough estimate from PBEsol, by which each would pin the Fermi level later. Around the Sr vacancy (2−), its 6 nearest N (at first 2.63 Å away) move about 0.45 Å outwards.", "HSE06 often falls short in a gap this wide. DD-RSH-CAM, a hybrid whose exact exchange follows the crystal's screening in r²SCAN, puts the band edges 6.0 eV apart, by our DFT code and without spin–orbit coupling. With its edges in place of HSE06's, the same defects would give a p-type limit of 2.23 eV and an n-type limit of −0.02 eV. In our tests on four oxides and nitrides, published n-type limits lay within about 0.2 eV of DD-RSH-CAM's, and three p-type ones between the two hybrids'.", "The N vacancy (3+), the N vacancy (2+), Sr on N (5+) and Sr on N (4+) are left out, since each doesn't hold that charge here, and takes electrons from the valence band or from distant atoms. Whether a defect holds a charge was tested only in PBEsol or r²SCAN, so a state that is left out might be held with the Fermi level between r²SCAN's band edge and HSE06's.", "Another form of this crystal is 1 meV per atom lower, so this one may be unstable to a distortion that this supercell can't hold."]}, "run_times": {"this_property": ["Our DFT code, r²SCAN single point (4 atoms, 196 k-points): 4 s on 4 vCPUs (AMD EPYC).", "Our DFT code, HSE06 single point with band energies (4 atoms, 108 k-points, bands at 2 k-points): 7 s on 16 vCPUs (AMD EPYC).", "Our DFT code, r²SCAN single point with band energies (4 atoms, 320 k-points, bands at 4 k-points): 6 s on 4 vCPUs (AMD EPYC).", "Our DFT code, r²SCAN DFPT Γ-point phonons, permittivity and Born charges with their ground state (4 atoms, 196 k-points, further k-points of its own for the field's response): 16 s on 4 vCPUs (AMD EPYC).", "pydefect, finite-size charge corrections, 110 runs: 2 to 5 s each on 4 vCPUs, summing to 5.1 min.", "Our DFT code, r²SCAN DFPT permittivity and Born charges with their ground state (4 atoms, 196 k-points, further k-points of its own for the field's response): 9 s on 4 vCPUs (AMD EPYC).", "Our DFT code, RPA@r²SCAN dielectric matrix at one q-point with its ground state (4 atoms, 2×2×2 k-mesh, 617 empty bands, 150 eV screening cutoff): 5 s on 4 vCPUs (AMD EPYC).", "Our DFT code, DD-RSH-CAM single point (4 atoms, 108 k-points): 7 s on 16 vCPUs (AMD EPYC).", "Our DFT code, DD-RSH-CAM's screened stand-in single point with band energies (4 atoms, 108 k-points, bands at 2 k-points): 13 s on 16 vCPUs (AMD EPYC).", "Its runs, timed or not, include those on the perfect crystal, and any on an element, but not those behind its hull of competing phases."]}}